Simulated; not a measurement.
{"formula": "SrGeN2", "space_group": "Pbca", "property": "band gap", "method": {"name": "HSE06, without phonons or spin–orbit coupling, but for the values that name the coupling", "program": "dft", "known_error": "In our tests on 150 semiconductors to which it gave 1 to 4 eV, HSE06 missed the measured gap by 0.3 eV on average, and was up to about 1 eV too narrow in ionic ones."}, "structure": {"cell": {"a": 5.371, "b": 10.733, "c": 16.038}, "sites": [["Sr", "8c", 0.1563, 0.2278, 0.1863], ["Sr", "8c", 0.2474, 0.5159, 0.5651], ["Ge", "8c", 0.1853, 0.2325, 0.437], ["Ge", "8c", 0.2383, 0.5144, 0.8118], ["N", "8c", 0.0928, 0.5246, 0.2136], ["N", "8c", 0.1506, 0.7171, 0.0341], ["N", "8c", 0.184, 0.5743, 0.409], ["N", "8c", 0.1978, 0.181, 0.836]], "relaxed_in": "r²SCAN", "starting_structure": "a calculated one from the Materials Project"}, "values": {"band_gap_eV": 3.87, "gap_type": "direct", "valence_top_at": "Γ", "conduction_bottom_at": "Γ", "least_direct_gap_eV": 3.87, "band_gap_with_spin_orbit_eV": 3.87}, "ground_state": {"method": "r²SCAN", "program": "dft", "energy_above_hull_meV_per_atom": 33, "band_gap_eV": 3.18, "magnetic_order": "none"}, "notes_on_the_results": {"notes": ["Spin–orbit coupling doesn't change the gap in r²SCAN on this structure, and so is taken not to change HSE06's.", "The remaining notes are on the crystal's structure and ground state.", "The crystal lies 33 meV per atom above another structure of this formula, one from Alexandria in space group C2/c."]}, "run_times": {"this_property": ["HSE06 single point with band energies (64 atoms, 6 k-points, bands at 6 k-points): 2.3 min on 32 vCPUs (Intel Xeon).", "r²SCAN+SOC single point with band energies (64 atoms, 12 k-points, with a search for the band edges over many further k-points): 2.6 min on 16 vCPUs (Intel Xeon).", "Together these used 1.9 vCPU-hours.", "Of these, the runs added for a study of the band edges with spin–orbit coupling (methods run: r²SCAN+SOC) used 42 vCPU-minutes.", "A calculation may also rest on runs that weren't added for it."]}}